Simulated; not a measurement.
{"formula": "PbIn2NpBr8", "space_group": "P2/m", "property": "magnetic ground state among collinear orders", "method": {"name": "r²SCAN+U (U = 1 eV on Np)", "program": "dft", "known_error": "Our tests don't give its error for the magnetic order of a compound of Np or Pu, and it can choose the wrong order, or give one to a crystal that really has none."}, "notes": ["The moments are spins alone, and a site's is that within a sphere whose radius is about 0.4 of its atom's shortest bond.", "A label such as Br2 counts that element's sites, in the structure's order.", "The values with spin–orbit coupling rest on a further run, with no atom moved and the spins started along c. All the others leave it out. A small change in an actinide's spin doesn't show that the coupling matters little.", "The moments on neptunium are the spins alone, without the orbital moment, which opposes the spin and is usually as large or larger. The real moments on neptunium, and their order, may be quite different, or they may vanish.", "Without spin–orbit coupling, the gap in r²SCAN+U of a compound of Pb, Bi or Po can be far wider than the real one, as it is in PbTe and Bi₂Te₃."], "caution": "Some of these results are doubtful; see the notes after them.", "values": {"magnetic_order": "ferromagnetic", "kind_of_order_is_decided_in_this_method": false, "net_moment_μB_per_formula_unit": 3.0, "magnetisation_T": 0.075, "site_moments_μB": {"Np": 3.03, "Br2": -0.05}, "with_spin_orbit": {"sizes_of_spin_moments_μB": {"Np": 2.87}, "net_spin_moment_μB_per_formula_unit": 2.89}, "without_it_on_the_same_k_points": {"sizes_of_spin_moments_μB": {"Np": 3.03}, "net_spin_moment_μB_per_formula_unit": 3.0}, "list_of_orders": [{"order": "spins opposed in none of the Np–Np pairs at 7.12 Å, none at 7.44 Å and all at 8.85 Å", "energy_meV_per_magnetic_atom": -154}, {"order": "spins opposed in all of the Np–Np pairs at 7.12 Å, none at 7.44 Å and all at 8.85 Å", "energy_meV_per_magnetic_atom": -2.8}, {"order": "spins opposed in all of the Np–Np pairs at 7.12 Å, none at 7.44 Å and none at 8.85 Å", "energy_meV_per_magnetic_atom": -2.6}, {"order": "spins opposed in none of the Np–Np pairs at 7.12 Å, all at 7.44 Å and all at 8.85 Å", "energy_meV_per_magnetic_atom": -2.5}, {"order": "parallel spins", "energy_meV_per_magnetic_atom": 0}]}, "structure": {"cell": {"a": 7.125, "b": 8.849, "c": 7.436, "beta": 91.94}, "sites": [["Pb", "1a", 0, 0, 0], ["In", "2l", 0.5, 0.2467, 0.5], ["Np", "1b", 0, 0.5, 0], ["Br", "2m", 0.2508, 0, 0.3343], ["Br", "2n", 0.1972, 0.5, 0.3194], ["Br", "4o", 0.2334, 0.2695, 0.8706]], "relaxed_in": "r²SCAN+U (U = 1 eV on Np)", "starting_structure": "a calculated one from the Alexandria database"}, "ground_state": {"method": "r²SCAN+U", "program": "dft", "energy_above_hull_meV_per_atom": 120}, "notes_on_the_results": {"notes": ["By their coarse meshes of k-points, the list's energies can be several meV off.", "The magnetic order is undecided, since the lowest states are too close to rank with confidence. One of them has opposed spins and no net moment, and the values are for another.", "This is the lowest state found from eight collinear starts. The list's distances and energies, per Np, are from rougher runs with fewer k-points, on the structure relaxed from parallel spins. With the full k-points, and relaxed only where that promised a gain, the best other state lies within 0.1 meV per Np of it. The list leaves out further states, from −2.5 up.", "The rougher runs and the final ones disagree by far more than their k-points explain, so they probably reached different fillings of the orbitals. So the differences from parallel spins in the list aren't couplings of the spins, and the order is in doubt.", "The electrons with a U may settle in several states, and this is the lowest that a search found in this cell."]}}